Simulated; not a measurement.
{"formula": "CsTmCdTe3", "space_group": "Cmcm", "property": "relaxed structure and ground state", "method": {"name": "revPBE", "program": "our DFT code", "in_general": "The crystal is relaxed with density functional theory in our DFT code, a plane-wave PAW code, using revPBE, a GGA functional, with spin. DFT starts from a learned potential's guess (PET-MAD or PET-OMat) where that lies near the starting structure, and from the starting structure too where the guess goes far. A few collinear magnetic orders are tried wherever a moment survives, and the relaxation keeps the starting symmetry unless such an order lowers it. All this is at 0 K, for perfectly ordered crystals, without zero-point energy, spin–orbit coupling, a Hubbard U or long-range dispersion forces.", "caveats": ["Tm's empty 4f level may really lie below the conduction band, and narrow the gap.", "Holding 4f in the core can leave false steps in formation energy against La and Lu, which keep it in the valence. We haven't measured them in revPBE. A frozen 4f shell overstates the lanthanides' contraction. In our r²SCAN tests against measured cells, insulators' volumes were typically 2% too large with Pr or Nd and 1 to 2% too small with Dy to Tm, against 0.5% too large with Y, La or Lu.", "Spin–orbit coupling, which is left out, may narrow this gap. In our tests on 257 tellurides, pooled over methods from PBE and r²SCAN to hybrids and G₀W₀, it took 0.2 eV off the gap in the median, and up to 0.6.", "Our PAW files hold the 4f electrons of Tm in the core, as those of a trivalent ion, so its 4f moments and levels are left out unless a method treats that shell by name."]}, "notes": ["Tm is calculated as trivalent, with its 4f electrons held in the core, so their moment and levels are left out. Its PAW file is pslibrary's, regenerated by Quantum ESPRESSO 7.5's atomic code with an added f projector that was set by agreement with VASP."], "values": {"volume_Å3_per_atom": 40.8, "density_g_per_cm3": 5.41, "formation_energy_eV_per_atom": -1.09, "band_gap_eV": 1.67, "least_direct_gap_eV": 1.67, "magnetic_order_without_4f_moments": "none"}, "structure": {"cell": {"a": 4.573, "b": 17.883, "c": 11.972}, "sites": [["Cs", "4c", 0, 0.2478, 0.25], ["Tm", "4a", 0, 0, 0], ["Cd", "4c", 0, 0.5357, 0.25], ["Te", "4c", 0, 0.9365, 0.25], ["Te", "8f", 0, 0.385, 0.5456]], "relaxed_in": "revPBE", "starting_structure": "a measured one from the Crystallography Open Database", "before_relaxation": {"space_group": "Cmcm", "cell": {"a": 4.457, "b": 16.824, "c": 11.696}, "sites": [["Cs", "4c", 0, 0.2519, 0.25], ["Tm", "4a", 0, 0, 0], ["Cd", "4c", 0, 0.5409, 0.25], ["Te", "4c", 0, 0.9363, 0.25], ["Te", "8f", 0, 0.3774, 0.5439]]}}, "measured": ["Measured at an unlisted temperature: a = 4.457 Å, b = 16.824 Å and c = 11.696 Å (Liu et al., Inorganic Chemistry, 2008; COD 4304180). The relaxed volume is 11.6% larger. In the measured cell, the relaxed fractional coordinates put every atom within 0.13 Å of its measured place."], "notes_on_the_results": {"notes": ["Relaxed CsTmCdTe₃: space group Cmcm, 12 atoms in the primitive cell, 40.80 Å³ per atom, 5.41 g/cm³", "Neighbours: Cs has 8 Te (2 at 4.08, 4 at 4.11 and 2 at 4.31 Å). Tm has 6 Te (4 at 3.12 and 2 at 3.20 Å) [TmTe₆ octahedron, angles 86 to 94°]. Cd has 4 Te (2 at 2.83 and 2 at 2.89 Å) [CdTe₄ tetrahedron, angles 104 to 120°]. Te1 has 2 Cd at 2.89 Å (104° apart), 2 Tm at 3.20 Å and 2 Cs at 4.08 Å. Te2 has 1 Cd at 2.83 Å, 2 Tm at 3.12 Å and 3 Cs (2 at 4.11 and 1 at 4.31 Å). The shortest Tm–Cd distance is 3.82 Å.", "Formation energy: −1.090 eV per atom, from bcc Cs (space group Im-3m), hcp Tm (space group P6_3/mmc), hcp Cd (space group P6_3/mmc) and trigonal Te (space group P3_121).", "Holding 4f in the core can leave false steps in formation energy against La and Lu, which keep it in the valence. We haven't measured them in revPBE. A frozen 4f shell overstates the lanthanides' contraction. In our r²SCAN tests against measured cells, insulators' volumes were typically 2% too large with Pr or Nd and 1 to 2% too small with Dy to Tm, against 0.5% too large with Y, La or Lu. Tm's empty 4f level may really lie below the conduction band, and narrow the gap.", "Magnetism: no moments survive from a start with parallel spins. Tm's 4f moment is left out, since its 4f electrons are held in the core.", "Band gap (revPBE): 1.67 eV, direct, at Γ. Spin–orbit coupling, which is left out, may narrow this gap. In our tests on 257 tellurides, pooled over methods from PBE and r²SCAN to hybrids and G₀W₀, it took 0.2 eV off the gap in the median, and up to 0.6."]}, "run_times": {"this_calculation": ["Our DFT code, revPBE single point (12 atoms, 24 k-points, spin-polarised): 26 s on 4 vCPUs (AMD EPYC).", "Our DFT code, revPBE relaxation (12 atoms, 24 k-points, 11 steps): 1.7 min on 4 vCPUs (AMD EPYC).", "Our DFT code, revPBE relaxation (12 atoms, 96 k-points, 2 steps): 11 s on 16 vCPUs (AMD EPYC).", "Our DFT code, revPBE single point with band energies, 2 runs (12 atoms, 24 k-points): 9 s (bands at 4 k-points) and 21 s (bands at 48 k-points) on 4 vCPUs (AMD EPYC).", "Together these used 13 vCPU-minutes."]}}